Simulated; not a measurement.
{"material": "amorphous SiO₂/largely crystalline HfO₂ with an oxide layer of 75% Sr and 25% Mg", "family": "dipole layers between amorphous silica and largely crystalline hafnia", "design": {"dopant": "Mg", "codopant": "Sr", "share": 75}, "added_cations_1e14_per_cm2": {"Mg": 1.81, "Sr": 5.44}, "method": "Learned potentials made this structure. NEP89 quenched the two films, and PET-MAD relaxed them, and then, with every mass set to 25 u, melted the middle of the stack at 5000 K, held it at 3200 K for 4.5 ps, cooled it to 1400 K in 9 ps and then to 100 K, and relaxed it. r²SCAN at 500 eV (PAW, Γ point, dipole correction) then relaxed it for up to 12 steps, towards 0.12 eV/Å. Atoms tagged 0 stayed where the potentials put them, and those tagged 2 moved as one body. The undoped stacks' and crystalline oxides' values were calculated beforehand in the DFT code, with the same PAW files. A threshold shift is the vacuum step of a blank, which is the same stack with a layer of HfO₂, less this stack's.", "check_against_measurements": "This method missed its check: for six elements, differences between mean shifts were 0.32 V off, where 0.25 was allowed and predicting no change gives 0.44. That supports a large change's direction, and not its size. The other quantities are unchecked. Measured with Sr alone, in other stacks: the most negative of five caps of unknown dose (Kirsch et al., Applied Physics Letters, 2008), whose shifts were 0.25 to 0.6 V in size (Sivasubramani et al., VLSI Symposium 2007).", "limits": "There is no silicon channel, gate metal or fixed charge, and the layer was put at the interface by hand. The potentials have no explicit long-range electrostatics. PET-MAD's energies favour large dipoles more than r²SCAN's do, so it probably exaggerates differences between layers. The slab's free faces can set its gap. The melt's height is fixed by an assumed volume for each oxide, which the added thickness mostly repeats.", "note": "This is one small glass. Its step scatters from glass to glass by 0.6 to 1.2 V, depending on the layer, so only the mean of many is a prediction. A state's shares are as the DFT code divides it among the atoms, and another division would give other shares.", "zero_of_the_shifts": "The blank only adds HfO₂ to HfO₂, which should shift nothing, yet its vacuum step lies 0.26 ± 0.05 V from that of the stack with no layer, for an unknown cause. So the zero of these shifts is unsure by about that much, and those from the blank were mostly more negative than the measured ones.", "threshold_shift_of_all_cells_V": {"mean": -1.016, "standard_error": 0.078, "cells": 127, "mean_from_the_stack_with_no_layer": -0.744}, "r2SCAN": {"vacuum_step_hafnia_less_silica_eV": 0.374, "slab_gap_eV": 3.792, "highest_filled_state_shares": {"O": 0.95, "Si": 0.0, "Hf": 0.04, "Sr": 0.0, "Mg": 0.0}, "lowest_empty_state_shares": {"O": 0.71, "Si": 0.24, "Hf": 0.0, "Sr": 0.05, "Mg": 0.0}, "threshold_shift_V": -2.034, "largest_force_left_eV_per_angstrom": 0.062, "dopants": {"Mg": {"effective_coordination_number": 4.2, "oxygen_bond_angstrom": 2.015, "share_of_its_oxygens_on_Si": 0.5, "share_of_its_oxygens_on_Hf": 0.75}, "Sr": {"effective_coordination_number": 5.17, "oxygen_bond_angstrom": 2.505, "share_of_its_oxygens_on_Si": 0.71, "share_of_its_oxygens_on_Hf": 0.5}}, "Si_O_Si_bridges": 39, "oxygens_on_one_Si": 18, "O_O_bonds": 0}, "structure_from_the_learned_potentials": {"cell_angstrom": [10.5, 10.5, 28.0], "elements": "O O O O O O Si O O O O Si O Si O O O O O O Si Si O O O Si O O Si Si O O Si O O O Si Si O O O Si O Si O Si O O O O O Si Si Si O O Si Si O Si O Si O Si O O O Si O O O Si O Hf Hf O O Hf O Hf Hf O O Hf O O Hf O O O O O Hf Hf Hf O O O O O O Hf O Hf O O O Hf O Hf O Hf Hf Hf O O Hf O O O O O O Hf O O O O O O O O Hf O O O Hf Hf O O Hf Hf O O Sr Sr Mg O O Sr O O O Sr Sr Mg O O Sr O", "tags": "0111001010010010101010111001010000101100101101000110011100100100110111011222112211222222211111112221222212221112211111212111122211211221212221111111111111111111", "positions_angstrom": [[5.513, 0.102, 5.368], [9.527, 0.507, 9.466], [7.404, 9.25, 13.883], [6.166, 7.058, 10.147], [1.048, 9.253, 6.132], [4.401, 6.578, 8.257], [4.33, 3.715, 9.571], [0.268, 1.223, 5.327], [3.801, 3.09, 12.965], [9.171, 1.807, 7.314], [7.974, 6.078, 5.199], [2.184, 0.772, 11.734], [6.774, 4.021, 6.178], [9.333, 6.546, 7.941], [10.128, 9.191, 13.927], [2.059, 8.61, 8.446], [8.511, 10.182, 11.769], [5.366, 3.629, 8.259], [9.573, 6.279, 9.545], [2.837, 3.448, 8.819], [5.038, 7.702, 9.194], [8.251, 4.642, 5.978], [4.508, 5.091, 10.436], [9.038, 0.905, 14.178], [5.302, 6.9, 12.538], [6.03, 10.327, 8.383], [4.247, 4.987, 6.215], [6.748, 0.108, 9.844], [10.263, 1.562, 8.466], [2.227, 8.578, 10.061], [8.074, 7.434, 7.386], [4.642, 2.486, 5.96], [9.298, 1.867, 5.693], [9.106, 3.44, 5.256], [8.195, 2.219, 10.818], [2.879, 0.58, 5.868], [4.7, 2.081, 12.153], [0.284, 6.105, 10.814], [4.71, 0.629, 7.842], [7.489, 8.835, 5.272], [1.493, 0.901, 13.198], [4.408, 0.924, 6.252], [1.311, 7.381, 10.641], [3.78, 10.158, 15.628], [7.22, 0.104, 7.329], [3.267, 5.546, 15.924], [5.75, 8.758, 8.145], [9.016, 5.047, 7.367], [2.831, 7.26, 6.311], [1.766, 2.113, 10.872], [1.823, 9.938, 10.842], [1.318, 0.357, 6.248], [1.547, 7.996, 7.038], [1.54, 3.355, 9.852], [10.121, 5.849, 12.219], [1.228, 4.814, 10.424], [7.268, 7.373, 5.953], [4.265, 6.544, 6.635], [3.812, 0.65, 11.884], [5.257, 3.793, 6.646], [1.049, 0.831, 7.785], [5.679, 5.919, 11.344], [5.643, 7.14, 5.992], [7.098, 10.354, 5.717], [4.861, 2.547, 10.544], [3.898, 8.405, 10.169], [0.276, 7.023, 7.321], [8.256, 0.669, 10.496], [6.882, 4.89, 11.598], [0.157, 3.0, 9.05], [8.124, 0.929, 5.055], [8.789, 9.933, 13.411], [2.219, 9.653, 15.527], [0.137, 1.899, 22.514], [0.138, 7.154, 22.512], [5.39, 3.052, 22.936], [1.587, 7.23, 18.86], [5.332, 3.687, 17.713], [8.891, 8.304, 22.937], [8.888, 9.739, 21.408], [0.205, 0.655, 18.784], [8.859, 7.308, 19.107], [1.882, 8.302, 22.938], [7.137, 7.155, 22.517], [7.137, 0.65, 20.928], [3.637, 0.65, 20.926], [1.888, 4.488, 21.415], [5.388, 8.303, 22.945], [8.888, 5.861, 22.886], [4.074, 10.472, 17.222], [5.428, 2.107, 19.087], [3.628, 7.969, 17.549], [0.541, 0.357, 14.931], [1.688, 8.264, 17.156], [7.198, 1.028, 18.758], [3.684, 2.559, 17.333], [7.141, 3.376, 21.121], [3.637, 5.901, 20.93], [0.14, 5.892, 20.933], [8.926, 10.014, 19.265], [0.139, 3.367, 21.123], [3.637, 7.152, 22.517], [5.384, 0.612, 22.882], [1.886, 9.737, 21.407], [1.924, 10.008, 19.153], [0.137, 8.616, 21.114], [1.89, 5.859, 22.887], [5.389, 4.492, 21.411], [7.14, 7.631, 17.127], [3.632, 1.043, 18.836], [8.78, 4.036, 15.206], [5.387, 9.74, 21.413], [8.891, 4.49, 21.414], [5.423, 8.792, 17.709], [5.527, 4.747, 19.334], [3.45, 5.103, 17.536], [8.617, 3.706, 17.131], [5.434, 10.088, 19.294], [1.885, 3.049, 22.944], [9.109, 1.954, 18.311], [3.638, 3.375, 21.126], [5.501, 7.354, 19.119], [1.598, 4.592, 19.271], [1.86, 3.557, 17.481], [1.713, 1.99, 18.786], [8.886, 0.609, 22.881], [3.638, 8.623, 21.128], [0.137, 0.643, 20.929], [6.895, 2.401, 17.083], [8.785, 4.714, 19.177], [7.136, 5.902, 20.933], [10.268, 7.329, 16.947], [8.829, 8.666, 17.651], [8.888, 3.051, 22.94], [5.386, 5.861, 22.885], [5.005, 9.088, 15.418], [7.138, 1.906, 22.51], [0.05, 5.948, 18.793], [7.137, 8.624, 21.126], [1.886, 0.607, 22.879], [3.636, 1.902, 22.511], [7.094, 6.19, 18.852], [6.994, 4.95, 17.226], [0.009, 9.956, 17.047], [7.833, 4.123, 9.57], [5.671, 9.383, 12.105], [3.569, 6.563, 19.037], [2.197, 6.781, 15.775], [6.105, 1.579, 12.776], [0.16, 5.724, 14.77], [0.056, 4.57, 17.196], [1.166, 1.957, 15.926], [4.053, 0.993, 14.822], [6.548, 0.778, 15.158], [8.03, 3.216, 13.043], [2.857, 2.54, 14.571], [7.215, 10.143, 17.307], [2.318, 4.274, 15.431], [6.344, 7.011, 14.753], [4.746, 5.485, 15.377]]}, "structure_after_r2SCAN": {"cell_angstrom": [10.5, 10.5, 28.0], "elements": "O O O O O O Si O O O O Si O Si O O O O O O Si Si O O O Si O O Si Si O O Si O O O Si Si O O O Si O Si O Si O O O O O Si Si Si O O Si Si O Si O Si O Si O O O Si O O O Si O Hf Hf O O Hf O Hf Hf O O Hf O O Hf O O O O O Hf Hf Hf O O O O O O Hf O Hf O O O Hf O Hf O Hf Hf Hf O O Hf O O O O O O Hf O O O O O O O O Hf O O O Hf Hf O O Hf Hf O O Sr Sr Mg O O Sr O O O Sr Sr Mg O O Sr O", "tags": "0111001010010010101010111001010000101100101101000110011100100100110111011222112211222222211111112221222212221112211111212111122211211221212221111111111111111111", "positions_angstrom": [[5.513, 0.102, 5.368], [9.535, 0.485, 9.435], [7.192, 9.152, 13.729], [6.089, 7.026, 10.198], [1.048, 9.253, 6.132], [4.401, 6.578, 8.257], [4.311, 3.671, 9.544], [0.268, 1.223, 5.327], [3.603, 3.135, 12.707], [9.171, 1.807, 7.314], [7.974, 6.078, 5.199], [2.046, 0.779, 11.656], [6.774, 4.021, 6.178], [9.333, 6.546, 7.941], [9.91, 9.143, 13.802], [2.059, 8.61, 8.446], [8.485, 10.159, 11.662], [5.366, 3.629, 8.259], [9.549, 6.289, 9.526], [2.837, 3.448, 8.819], [5.022, 7.713, 9.21], [8.251, 4.642, 5.978], [4.452, 5.037, 10.4], [8.75, 0.854, 14.036], [5.105, 6.672, 12.584], [6.03, 10.327, 8.383], [4.247, 4.987, 6.215], [6.73, 0.132, 9.806], [10.263, 1.562, 8.466], [2.185, 8.566, 10.055], [8.074, 7.434, 7.386], [4.642, 2.486, 5.96], [9.298, 1.867, 5.693], [9.106, 3.44, 5.256], [8.176, 2.214, 10.682], [2.879, 0.58, 5.868], [4.565, 2.068, 12.044], [0.248, 6.099, 10.765], [4.71, 0.629, 7.842], [7.489, 8.835, 5.272], [1.275, 0.986, 13.063], [4.408, 0.924, 6.252], [1.288, 7.355, 10.614], [3.444, 10.217, 15.299], [7.22, 0.104, 7.329], [2.887, 5.52, 15.65], [5.75, 8.758, 8.145], [9.016, 5.047, 7.367], [2.831, 7.26, 6.311], [1.65, 2.072, 10.736], [1.715, 9.898, 10.827], [1.318, 0.357, 6.248], [1.547, 7.996, 7.038], [1.506, 3.368, 9.791], [10.019, 5.846, 12.125], [1.196, 4.814, 10.384], [7.268, 7.373, 5.953], [4.265, 6.544, 6.635], [3.671, 0.643, 11.791], [5.257, 3.793, 6.646], [1.049, 0.831, 7.785], [5.59, 5.835, 11.33], [5.643, 7.14, 5.992], [7.098, 10.354, 5.717], [4.838, 2.464, 10.442], [3.85, 8.386, 10.182], [0.276, 7.023, 7.321], [8.217, 0.646, 10.422], [6.826, 4.848, 11.577], [0.139, 3.042, 8.956], [8.124, 0.929, 5.055], [8.559, 9.85, 13.278], [1.888, 9.725, 15.303], [-0.283, 1.901, 22.125], [-0.282, 7.156, 22.123], [4.97, 3.054, 22.546], [1.272, 7.189, 18.564], [4.901, 3.815, 17.239], [8.472, 8.305, 22.548], [8.469, 9.741, 21.019], [-0.196, 0.737, 18.407], [8.478, 7.343, 18.749], [1.463, 8.303, 22.549], [6.717, 7.157, 22.128], [6.717, 0.652, 20.538], [3.217, 0.651, 20.536], [1.468, 4.49, 21.026], [4.968, 8.305, 22.555], [8.468, 5.863, 22.496], [3.823, 10.542, 16.856], [5.038, 2.172, 18.688], [3.29, 8.04, 17.237], [0.208, 0.38, 14.771], [1.361, 8.393, 16.992], [6.786, 1.088, 18.412], [3.274, 2.608, 16.932], [6.721, 3.378, 20.731], [3.218, 5.903, 20.541], [-0.279, 5.894, 20.543], [8.545, 10.052, 18.891], [-0.281, 3.368, 20.734], [3.217, 7.154, 22.127], [4.965, 0.614, 22.493], [1.467, 9.738, 21.018], [1.459, 9.927, 18.636], [-0.282, 8.618, 20.725], [1.471, 5.861, 22.497], [4.969, 4.494, 21.022], [6.793, 7.654, 16.744], [3.32, 1.113, 18.462], [8.281, 4.375, 14.903], [4.967, 9.742, 21.024], [8.472, 4.492, 21.025], [5.089, 8.823, 17.327], [5.105, 4.804, 18.912], [2.942, 5.14, 17.273], [8.235, 3.787, 16.828], [5.043, 10.132, 18.921], [1.466, 3.05, 22.554], [8.713, 2.011, 17.96], [3.218, 3.376, 20.737], [5.155, 7.43, 18.768], [1.114, 4.558, 18.932], [1.432, 3.554, 17.178], [1.385, 1.981, 18.513], [8.467, 0.611, 22.492], [3.219, 8.625, 20.738], [-0.283, 0.644, 20.54], [6.52, 2.49, 16.709], [8.38, 4.738, 18.779], [6.717, 5.904, 20.544], [9.976, 7.419, 16.662], [8.458, 8.71, 17.301], [8.468, 3.053, 22.551], [4.966, 5.863, 22.496], [4.618, 9.13, 14.99], [6.718, 1.908, 22.121], [-0.318, 5.997, 18.435], [6.717, 8.625, 20.737], [1.466, 0.609, 22.49], [3.217, 1.904, 22.122], [6.713, 6.24, 18.507], [6.626, 5.038, 16.863], [-0.427, 10.037, 16.683], [7.772, 4.141, 9.53], [5.132, 9.087, 12.493], [3.245, 6.61, 18.696], [1.99, 6.847, 15.427], [5.969, 1.662, 12.7], [-0.128, 5.962, 14.545], [-0.334, 4.639, 16.823], [0.668, 2.008, 15.793], [3.725, 1.052, 14.501], [6.24, 0.791, 14.92], [7.986, 3.099, 12.908], [2.578, 2.621, 14.274], [6.841, 10.183, 16.984], [1.906, 4.302, 15.1], [6.409, 6.274, 14.656], [4.434, 5.131, 15.342]]}, "run_times": ["melt and quench of 2 cells with the learned potential PET-MAD, 64 runs (160 atoms): 2,063 to 6,401 s each on 4 vCPUs (AMD EPYC, Intel Xeon).", "r²SCAN relaxation, 127 runs (160 atoms): 87 to 799 s each on 16 vCPUs (AMD EPYC, Intel Xeon).", "HSE06 single point, 4 runs (160 atoms): 402 to 529 s each on 16 vCPUs (AMD EPYC)."]}